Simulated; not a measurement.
{"formula": "TiO2", "space_group": "I4_1/amd", "property": "point defect", "of": {"defect": "Bi on Ti's site"}, "method": {"name": "DD-RSH-CAM supercell at one k-point, with the atoms relaxed from where r²SCAN left them after a search in PBEsol, and corrected for its size, with r²SCAN's changes of energy in a larger supercell of 144 atoms", "program": "VASP 6.6.1, with our DFT code for the band gap and the permittivities, and pydefect 0.10.1 for the correction", "known_error": "This sort of defect wasn't checked systematically, but donors' levels deeper than 0.1 eV were 0.4 eV from measured ones on average, and anion vacancies' 0.2 eV; those tests had no larger supercell and no relaxation in the hybrid. This method failed a later check on impurities of many sorts, though it would have passed without the cases in Ge. It missed 6 of 24 measured levels, and we allowed at most a fifth. With each missed one put at a band edge, it was off by 19% of the gap on average, and a guess of mid-gap by 28%. That leaves out 82 more, which it hadn't settled or hadn't been run for. Of the 17 in hosts other than Ge it missed 3, and was off by 14%, against that guess's 25%."}, "notes": ["Charges from +1 to −1 were calculated, in a supercell of 72 atoms whose images lie 9.6 Å apart. There, at one mean-value k-point, away from Γ, VASP relaxed ten defect structures with PBEsol, and then, with r²SCAN, the best at each charge that the defect held. A relaxation stops, often at its first step in the second functional, once it is predicted to gain under 4 meV more in the first or 8 meV in the second, and that gain is counted. One that runs out of steps may have up to 50 meV left. The size correction (after Kumagai and Oba) uses a static permittivity of 27 to 57 by axis.", "Spin–orbit coupling is left out, and could move a level in the 6p shell of Bi by half an eV or more, though hardly one in its 6s shell.", "Only the nearest neighbours are listed, so longer bonds may be left out.", "The remaining notes are on the crystal's structure and ground state.", "The gap in r²SCAN is typically 20 to 30% too narrow, by our tests."], "values": {"host_band_gap_eV": 4.64, "stable_charges": [1, -1], "transition_levels": [{"charges": "+1/-1", "above_valence_band_eV": 3.04, "below_conduction_band_eV": 1.61}]}, "structure": {"origin_choice": 2, "cell": {"a": 3.778, "c": 9.583}, "sites": [["Ti", "4a", 0, 0.75, 0.125], ["O", "8e", 0, 0.25, 0.0823]], "relaxed_in": "r²SCAN", "starting_structure": "a measured one from the Crystallography Open Database"}, "ground_state": {"method": "r²SCAN", "program": "our DFT code", "energy_above_hull_meV_per_atom": 0, "magnetic_order": "none"}, "notes_on_the_results": {"notes": ["VASP then relaxed the perfect cell and three of the defect's structures in DD-RSH-CAM, on the same lattice. The perfect cell's atoms moved by up to 0.02 Å, which gained 0.13 eV, and the defect's structures were given the same moves beforehand. The valence-band top is the perfect cell's highest level, moved by r²SCAN's step from its k-point to the true top. The gap of 4.64 eV is DD-RSH-CAM's by our DFT code on r²SCAN's structure, plus the 0.07 eV by which relaxing widened it at the cell's k-point. DD-RSH-CAM's share of exact exchange falls from 100% at short range to 17% at long range, which is the inverse of the crystal's electronic permittivity, and is half way between at 0.3 Å. Where a band edge is made of d levels whose shell isn't full, DD-RSH-CAM's gap can be far too wide: by 1 to 3 eV in the monoxides from MnO to NiO (Liu et al., 2020, J. Phys.: Condens. Matter 32, 015502). In our tests it is 0.7 eV too wide in TiO₂, whose shell is empty, and in LiCoO₂, whose cobalt has no moment, it is 6.5 eV where HSE06 gives 4.2.", "With r²SCAN, VASP also relaxed the states that are stable or nearly so in a larger supercell, of 144 atoms whose images lie 12.2 Å apart, and corrected them likewise. That changed their energies by −0.01 eV at +1, −0.04 eV at 0 and −0.02 eV at −1. DD-RSH-CAM wasn't run in that cell, and its energies at those charges are given the same changes.", "As the Fermi level rises through the gap, the defect's charge goes from +1 to −1. (+1/−1) lies 3.04 eV above the valence-band top and 1.61 eV below the conduction-band bottom. It takes more than one electron at once (negative U), and there the charge 0 lies 0.26 eV higher.", "Counting from the valence-band top, the study from r²SCAN's energies, in HSE06's gap of 3.6 eV, has (+1/−1) at 2.45 eV. That puts (+1/−1) 1.19 eV below HSE06's conduction-band bottom.", "At a charge of +1, it has 6 O at 2.05 Å, where Ti had 6 O at 1.94 to 1.97 Å. At a charge of −1, it has 6 O at 2.18 to 2.29 Å, where Ti had 6 O at 1.94 to 1.97 Å.", "The defect's own relaxation in DD-RSH-CAM gained 0.02 eV at +1, 0.03 eV at 0 and 0.04 eV at −1.", "The following capture's numbers are only for information, and aren't settled, since one of its two states isn't counted as stable. At a charge of −1 the defect can capture a hole from the valence-band top, which frees 2.78 eV. The atoms then move, by 1.4 amu^½ Å in mass-weighted distance, and give 0.90 eV to phonons, so the emission peaks at 1.87 eV. Of that relaxation, 0.28 eV is the correction for the cell's size, mostly for the ions' polarisation beyond it. The motion and its forces are only those within the cell. By the forces that set off that motion, the phonons' mean energy is 79 meV, and so the Huang–Rhys factor is 11. That makes the band 0.63 eV wide at half its height in the cold, and 0.66 eV at 300 K. The two states' parabolas cross 0.97 eV up, which is the classical barrier to capture without light. Any error in DD-RSH-CAM's gap passes into these energies. This capture is at the level (0/−1), 2.78 eV above the valence-band top and 1.87 eV below the conduction-band bottom. That isn't among the levels above, since the state at a charge of 0 misses being stable by 0.26 eV where it comes nearest. In that state, with one unpaired electron and 81% of the atoms' spin on one Bi and six O, it has 6 O at 2.12 to 2.18 Å, where Ti had 6 O at 1.94 to 1.97 Å.", "The functionals r²SCAN, HSE06 and DD-RSH-CAM agree that this defect can turn positive (a donor level) or negative (an acceptor level), and that it is stable at a charge of +1 and −1. A level counts here however deep it is, and needn't dope the crystal. The one level that can be compared is (+1/−1): r²SCAN, HSE06 and DD-RSH-CAM put it 67%, 69% and 66% of the way up their gaps, and differ by 3% of the gap. These results aren't independent: each hybrid starts from r²SCAN's structures and spins and tries no other charge, and r²SCAN takes HSE06's band edges."]}, "run_times": {"this_property": ["Our DFT code, r²SCAN DFPT permittivity and Born charges with their ground state (6 atoms, 200 k-points, further k-points of its own for the field's response): 10 s on 4 vCPUs (AMD EPYC).", "Our DFT code, RPA@r²SCAN dielectric matrix at one q-point with its ground state (6 atoms, 9 k-points, 614 empty bands, 150 eV screening cutoff): 5 s on 4 vCPUs (AMD EPYC).", "Our DFT code, DD-RSH-CAM single point (6 atoms, 147 k-points): 11 s on 16 vCPUs (AMD EPYC).", "Our DFT code, DD-RSH-CAM's screened stand-in single point with band energies (6 atoms, 147 k-points, bands at 5 k-points): 33 s on 16 vCPUs (AMD EPYC).", "Our DFT code, r²SCAN single point (6 atoms, 147 k-points): 3 s on 4 vCPUs (AMD EPYC).", "Our DFT code, HSE06 single point with band energies (6 atoms, 147 k-points, bands at 5 k-points): 23 s on 16 vCPUs (AMD EPYC).", "Our DFT code, r²SCAN single point with band energies (6 atoms, 243 k-points, bands at 4 k-points): 7 s on 4 vCPUs (AMD EPYC).", "Our DFT code, r²SCAN DFPT Γ-point phonons, permittivity and Born charges with their ground state (6 atoms, 200 k-points, further k-points of its own for the field's response): 23 s on 4 vCPUs (Intel Xeon).", "pydefect, finite-size charge corrections, 15 runs: 2 to 3 s each on 4 vCPUs, summing to 33 s.", "Its runs, timed or not, include those on the perfect crystal, and the semilocal search for the defect's structures."]}}